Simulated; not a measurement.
{"formula": "V2C", "space_group": "Pbcn", "property": "sound speeds, the Debye temperature, and rough estimates of the thermal conductivity", "method": {"name": "Christoffel's equation for sound, starting from the crystal as relaxed in PBEsol", "program": "dft", "run_in": "PBEsol", "by_quantity": ["Debye temperature, longitudinal speed of sound, transverse speed of sound: PBEsol, from the elastic constants"], "in_general": "The elastic constants, from strained cells in the ground state's own method, give the speeds and the Debye temperature. Cahill's model gives the conductivity of a glass, and Slack's formula a rough one for the crystal, with no scattering calculated and the anharmonicity guessed from Poisson's ratio. In our test on 51 measured crystals, with r²SCAN's elastic constants, Slack's was typically off by a factor of 2.6, either way. The ground state's own program gives the stresses. Our own scripts fit the elastic constants to them, and apply the published formulas."}, "structure": {"cell": {"a": 4.506, "b": 5.674, "c": 4.981}, "sites": [["V", "8d", 0.2455, 0.1181, 0.0766], ["C", "4c", 0, 0.3731, 0.25]], "relaxed_in": "PBEsol", "starting_structure": "a measured one from the Crystallography Open Database"}, "values": {"longitudinal_sound_speed_of_a_polycrystal_in_km/s": 8.55, "shear_sound_speed_of_a_polycrystal_in_km/s": 4.66, "Debye_mean_of_the_sound_speeds_in_km/s": 5.19, "highest_sound_speed_in_any_direction_in_km/s": 8.77, "lowest_sound_speed_in_any_direction_in_km/s": 4.27, "acoustic_impedance_of_a_polycrystal_in_MRayl": 50.8, "Debye_temperature_from_the_elastic_constants_in_K": 704, "least_lattice_thermal_conductivity_at_300_K_by_Cahill's_model_in_W/(m_K)": 1.48, "lattice_thermal_conductivity_at_300_K_by_Slack's_formula_in_W/(m_K)": null}, "notes_on_the_results": {"notes": ["Sound, from the elastic constants by the DFT code's PBEsol: in a polycrystal 8.55 km/s lengthwise and 4.66 in shear, from a bulk modulus of 262 GPa, a shear modulus of 129 GPa and a density of 5.94 g/cm³. Its acoustic impedance is 50.8 MRayl.", "The three waves' speeds in km/s are 8.53, 4.96 and 4.80 along a; 8.32, 4.96 and 4.47 along b; 8.68, 4.80 and 4.47 along c. Over all directions they range from 4.27 to 8.77.", "Debye temperature: 704 K, from a mean speed of 5.19 km/s, which is over the single crystal's directions and weights the slowest waves most.", "Cahill's model gives 1.48 W/(m K) at 300 K for the conductivity that its lattice would have as a glass, which is roughly the least that it could have.", "In PBEsol it is a metal, whose electrons carry and scatter heat, so Slack's estimate is left out."]}, "run_times": {"this_calculation": ["PBEsol relaxation in a fixed cell for the elastic constants, 6 runs (12 atoms, 2,520 k-points): from 56 s (4 steps) to 1.8 min (5 steps) on 16 vCPUs, summing to 7.9 min."]}}